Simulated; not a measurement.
{"formula": "VAuGa2", "space_group": "P4/mmm", "property": "relaxed structure and formation energy", "method": {"name": "r²SCAN", "program": "our DFT code", "known_error": "On magnetic metals in our tests, it missed measured formation enthalpies by 0.08 eV per atom and volumes by 2% on average. Its competing phases and elements may have used any of our builds. Put on one zero, their energies agreed within 0.13 meV per atom in nine of ten, but about one magnetic run in fifty ended in another state."}, "notes": ["A learned potential took the relaxation's first steps, and DFT finished it. No distortion of lower symmetry was looked for, except any that an order of spins or orbitals brings, so the crystal may be unstable against one.", "The values with spin–orbit coupling rest on a further run, with no atom moved and the spins started along c. All the others leave it out. In our tests on six compounds, our DFT code and VASP differed by 0.01 eV per atom on average in the coupling's effect on the formation energy.", "The hull is built from a list of measured and predicted phases of these elements, in the same method. Most of those were relaxed by a learned potential and then loosely by DFT, which in a few left the potential's cell as it was.", "In our tests the cohesive energies of 22 transition metals missed by 0.4 eV per atom on average, and a compound carries its elements' errors in proportion.", "The states at the Fermi level are averaged over about 0.1 eV.", "The formation energy is relative to bcc V, fcc Au and α-Ga.", "Our list of phases has no other structure of this formula, so none was compared.", "r²SCAN can give a metal moments that are too large, or that the real one lacks, and can choose the wrong order."], "structure": {"cell": {"a": 4.069, "c": 3.724}, "sites": [["V", "1a", 0, 0, 0], ["Au", "1c", 0.5, 0.5, 0], ["Ga", "2e", 0, 0.5, 0.5]], "relaxed_in": "r²SCAN", "before_relaxation": {"source": "a calculated one from the Alexandria database", "space_group": "P4/mmm", "cell": {"a": 4.088, "c": 3.714}, "sites": [["V", "1a", 0, 0, 0], ["Au", "1c", 0.5, 0.5, 0], ["Ga", "2e", 0, 0.5, 0.5]]}}, "values": {"formation_energy_eV_per_atom": -0.214, "energy_above_hull_meV_per_atom": 46, "cohesive_energy_eV_per_atom": 3.66, "band_gap_eV": 0.0, "states_at_fermi_level_per_eV_per_atom": 0.36, "unenhanced_sommerfeld_coefficient_mJ_per_K2_per_mol_of_atoms": 0.84, "density_g_per_cm3": 10.43, "volume_Å3_per_atom": 15.41, "magnetic_order": "antiferromagnetic", "kind_of_order_is_decided_in_this_method": true, "net_moment_μB_per_formula_unit": 0.0, "formation_energy_with_spin_orbit_eV_per_atom": -0.227, "band_gap_with_spin_orbit_eV": 0.0, "states_at_fermi_level_with_spin_orbit_per_eV_per_atom": 0.37, "dimensions_of_bonding": 3, "is_polar": false, "nearest_neighbours_Å": {"Au–Ga": 2.76, "V–Ga": 2.76}, "neighbours": {"V": "8 Ga at 2.76 Å and 4 Au at 2.88 Å [cuboctahedron]", "Au": "8 Ga at 2.76 Å and 4 V at 2.88 Å [cuboctahedron]", "Ga": "4 V at 2.76 Å, 4 Au at 2.76 Å and 4 Ga at 2.88 Å [cuboctahedron]"}, "shortest_distances_of_other_pairs_Å": {"V–V": 3.72, "Au–Au": 3.72}, "lowest_mixture_of_other_formulas": [{"formula": "AuGa", "space_group": "Pnma", "share_of_atoms": 0.5, "formation_energy_eV_per_atom": -0.219, "structure_is_from": "the Materials Project"}, {"formula": "VGa", "space_group": "P4/mmm", "share_of_atoms": 0.5, "formation_energy_eV_per_atom": -0.301, "structure_is_by_analogy": true}], "energy_above_that_mixture_meV_per_atom": 46}, "run_times": {"relaxation_and_ground_state": ["The learned potential PET-OMat, first guess at the structure, which DFT may not use (4 atoms): 8 s on 4 vCPUs (AMD EPYC).", "Our DFT code, r²SCAN single point, 15 runs: from 4 s (4 atoms, 686 k-points, light settings) to 55 s (16 atoms, 196 k-points, spin-polarised, light settings) on 4 vCPUs, summing to 4.8 min.", "Our DFT code, r²SCAN single point, 2 runs (16 atoms, spin-polarised, light settings): 12 s (200 k-points) and 15 s (256 k-points) on 16 vCPUs (AMD EPYC).", "Our DFT code, r²SCAN relaxation (4 atoms, 588 k-points, spin-polarised, 6 steps): 24 s on 4 vCPUs (Intel Xeon).", "Our DFT code, r²SCAN relaxation, 4 runs (spin-polarised): from 9 s (8 atoms, 648 k-points, 4 steps) to 12 s (8 atoms, 300 k-points, 5 steps) on 16 vCPUs (AMD EPYC), summing to 42 s.", "Our DFT code, r²SCAN single point with band energies (8 atoms, 648 k-points, bands at 165 k-points, spin-polarised): 15 s on 16 vCPUs (Intel Xeon).", "Our DFT code, r²SCAN single point with density of states (8 atoms, 200 k-points, 1,600-point k-mesh for the density of states, spin-polarised): 8 s on 16 vCPUs (AMD EPYC).", "Our DFT code, r²SCAN+SOC single point with density of states (8 atoms, 200 k-points, 1,600-point k-mesh for the density of states): 28 s on 16 vCPUs (AMD EPYC).", "Together these used 53 vCPU-minutes."]}}